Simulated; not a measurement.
{"formula": "Sr6Ru3O14", "space_group": "P3", "property": "dielectric response", "method": {"name": "PBEsol+U (U = 3.5 eV on Ru) perturbation theory, at 0 K, in its magnetic order and averaged over that order's domains", "program": "dft", "known_error": "In our tests of PBEsol on magnetic insulators, nearly all with a U, the electronic permittivity was typically 17% above the measured one (17 crystals, whose mean errors ran from 5 to 40%), and the static one typically 15% off, mostly too high, and at worst by about 43% (19, many measured at room temperature), but no tested crystal had a moment on a 4d or 5d metal."}, "notes": ["The indices and the reflectance, at normal incidence, hold well below the gap and above the vibrations, and the polarisability is by Clausius and Mossotti's relation. A single permittivity is a mean over directions, and the single index and the reflectance follow from the mean electronic permittivity. The principal indices are listed lowest first, and the birefringence is their spread.", "Tensors have x along a and y in the plane of a and b, and a Born tensor is that of the atom at its site's listed position, with a row for each direction of the field. An element's sites are numbered in the structure's order.", "The listed frequencies are harmonic, at Γ and transverse, with each degenerate set given once. Stability away from Γ wasn't calculated.", "The static permittivity is for a cell that keeps its shape, so it leaves out any part from a piezoelectric strain.", "The remaining notes are on the crystal's structure and ground state.", "r²SCAN can choose the wrong magnetic order, or give one to a crystal that really has none."], "caution": "Some of these results are doubtful; see the notes after them.", "values": {"static_permittivity": 13.5, "electronic_permittivity": 5.44, "ionic_permittivity": 8.02, "refractive_index": 2.33, "principal_refractive_indices": [2.237, 2.378, 2.378], "birefringence": 0.141, "reflectance_below_the_gap": 0.16, "electronic_polarisability_Å3_per_formula_unit": 49.9, "static_permittivity_tensor": [[12.8, 0, 0], [0, 12.8, 0], [0, 0, 14.8]], "electronic_permittivity_tensor": [[5.66, 0, 0], [0, 5.66, 0], [0, 0, 5.0]], "born_charges_e": [{"site": "Sr1", "mean": 2.61, "tensor": [[2.84, 0.48, -0.06], [0.31, 2.12, -0.36], [0.51, 0.21, 2.86]]}, {"site": "Sr2", "mean": 2.54, "tensor": [[3.04, 0.64, 0.42], [0.55, 2.23, 0.54], [0.11, 0.11, 2.34]]}, {"site": "Ru1", "mean": 3.91, "tensor": [[3.73, 0, 0], [0, 3.73, 0], [0, 0, 4.26]]}, {"site": "Ru2", "mean": 3.48, "tensor": [[3.51, -0.06, 0], [0.06, 3.51, 0], [0, 0, 3.43]]}, {"site": "Ru3", "mean": 4.5, "tensor": [[4.41, 0.08, 0], [-0.08, 4.41, 0], [0, 0, 4.69]]}, {"site": "O1", "mean": -2.12, "tensor": [[-1.41, -0.09, 0], [0.09, -1.41, 0], [0, 0, -3.54]]}, {"site": "O2", "mean": -1.76, "tensor": [[-1.09, -0.07, 0], [0.07, -1.09, 0], [0, 0, -3.11]]}, {"site": "O3", "mean": -1.98, "tensor": [[-1.8, 0.43, 0.12], [0.41, -2.5, -0.59], [0.02, -0.35, -1.64]]}, {"site": "O4", "mean": -1.46, "tensor": [[-2.11, 0.37, 0.6], [0.25, -1.26, -0.2], [0.31, -0.2, -1.0]]}, {"site": "O5", "mean": -2.19, "tensor": [[-2.46, -0.39, 0.68], [-0.19, -1.88, 0.29], [0.85, 0.49, -2.25]]}, {"site": "O6", "mean": -2.18, "tensor": [[-1.68, -0.22, -0.29], [-0.11, -2.65, -1.04], [-0.23, -1.02, -2.22]]}], "infrared_active_frequencies_cm-1": [70, 76, 93, 98, 101, 106, 111, 126, 127, 136, 142, 151, 162, 169, 177, 186, 194, 222, 234, 236, 244, 247, 262, 281, 286, 299, 312, 318, 324, 335, 396, 413, 420, 446, 448, 461, 515, 589, 658, 711, 759, 761, 768, 795], "permittivity_that_each_adds": [0.13, 0.01, 0.15, 0.05, 0.22, 0.01, 0.0, 0.74, 0.01, 0.38, 0.33, 0.38, 0.02, 0.13, 0.52, 0.94, 0.05, 0.09, 0.29, 0.52, 0.01, 0.62, 0.04, 0.0, 0.1, 0.59, 0.02, 0.31, 0.01, 0.0, 0.0, 0.04, 0.05, 0.01, 0.37, 0.01, 0.51, 0.0, 0.17, 0.08, 0.05, 0.06, 0.01, 0.0], "other_optical_frequencies_cm-1": [], "highest_polar_longitudinal_frequency_cm-1": 796}, "structure": {"cell": {"a": 8.83, "c": 5.289}, "sites": [["Sr", "3d", 0.0058, 0.4467, 0], ["Sr", "3d", 0.2982, 0.2111, 0.4626], ["Ru", "1a", 0, 0, 0.0145], ["Ru", "1b", "1/3", "2/3", 0.5598], ["Ru", "1c", "2/3", "1/3", 0.6524], ["O", "1a", 0, 0, 0.6785], ["O", "1b", "1/3", "2/3", 0.224], ["O", "3d", 0.0636, 0.2077, 0.1753], ["O", "3d", 0.2004, 0.743, 0.7002], ["O", "3d", 0.4549, 0.2598, 0.8645], ["O", "3d", 0.5258, 0.1204, 0.4465]], "relaxed_in": "r²SCAN", "starting_structure": "a calculated one from the Alexandria database"}, "ground_state": {"method": "r²SCAN", "program": "dft", "energy_above_hull_meV_per_atom": 99, "magnetic_order": "ferrimagnetic", "kind_of_order_is_decided_in_this_method": false}, "notes_on_the_results": {"notes": ["In r²SCAN the gap is under 0.3 eV, so the crystal was relaxed again in PBEsol+U, with a U of 3.5 eV on Ru. These results are for that crystal, and the structure that is given is the one from which it began. The new cell is 1.8% smaller, and its gap on the k-mesh is 0.36 eV.", "The k-mesh may be coarse for the vibrations. It wasn't refined further, since a small error in their forces would change the static permittivity by under 4%.", "The least direct gap is only 0.42 eV in PBEsol+U, whose gaps are usually too narrow, so the electronic permittivity and the figures that grow with it may be too large. In our tests r²SCAN's ε∞ was 7% above measurement in GaAs, but 29% in Cu₂O, whose band edge has d states.", "Of the 8.02 that the ions add to the mean permittivity, 0.94 comes from the vibration at 186 cm⁻¹ (kinetic energy 68% O and 27% Sr) and 0.74 from that at 126 cm⁻¹ (58% Sr, 21% Ru and 21% O). The lowest vibration that adds 0.1 or more is at 70 cm⁻¹ (85% Sr and 11% O), and adds 0.13. The polar vibrations' mean frequency, weighted by what each adds and taken over inverse squares, is 173 cm⁻¹.", "The lowest optical vibration's kinetic energy is 85% Sr and 11% O, and the highest one's 100% O.", "With so narrow a gap the electronic permittivity can be far off.", "A separate calculation in HSE06, on the structure that is given, gave a mean electronic permittivity of 3.85. HSE06 was usually the nearer to measurement in our tests on magnets, so this record's electronic permittivity and indices may be too high by more than its known error says. But with so narrow a gap HSE06's can be far off too.", "The remaining notes are on the crystal's structure and ground state.", "The magnetic order is undecided, since the lowest states are too close to rank with confidence.", "A distortion to a lower symmetry strains the crystal by up to 0.4% and shifts atoms by up to 0.08 Å, which is averaged out in the structure that is given.", "Without a U, the gap in r²SCAN of a compound with moments on an open d shell can be several times too narrow.", "The ground state leaves out spin–orbit coupling, which is strong on Ru, and can change or remove the moments, and with them the order and any gap."]}, "run_times": {"this_property": ["PBEsol+U single point, 10 runs (spin-polarised): from 41 s (46 atoms, 3×3×3 k-mesh) to 3.5 min (46 atoms, 96 k-points) on 16 vCPUs (AMD EPYC), summing to 14 min.", "PBEsol+U search for the lowest filling of the orbitals (46 atoms, 8 k-points, spin-polarised, light settings): 2.9 min on 16 vCPUs (AMD EPYC).", "PBEsol+U relaxation (46 atoms, 36 k-points, spin-polarised, 9 steps): 3.7 min on 16 vCPUs (AMD EPYC).", "PBEsol+U single point with band energies, 2 runs (23 atoms, 140 k-points, spin-polarised): 76 s (bands at 198 k-points) and 76 s (bands at 53 k-points) on 16 vCPUs (AMD EPYC).", "PBEsol+U DFPT Γ-point phonons, permittivity and Born charges with their ground state (23 atoms, 140 k-points, further k-points of its own for the field's response, spin-polarised): 48 min on 16 vCPUs (AMD EPYC).", "Together these used 19 vCPU-hours."]}}